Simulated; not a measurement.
{"formula": "CrH", "space_group": "P6_3/mmc", "property": "the elastic constants, and the bulk, shear and Young's moduli", "method": {"name": "small strains, starting from the crystal as relaxed in r²SCAN+D3", "program": "our DFT code", "run_in": "r²SCAN+D3", "as_run": ["The moduli are worked out from a single magnetic domain's constants, which have less symmetry than the printed average.", "Our DFT code strained the relaxed crystal, in r²SCAN+D3."], "in_general": "The cell is strained slightly along each independent direction, its atoms are relaxed, and the elastic constants are read from the stresses, in the ground state's own method and magnetic order. The moduli are Hill's means for a dense polycrystal at 0 K. They say how a perfect crystal gives at first, and nothing of when it yields or breaks. Our DFT code, VASP or ABINIT gives the forces and stresses, and our own scripts fit the constants to them. Outside our DFT code they also relax the atoms, and they correct VASP's stress for its cutoff."}, "notes": ["Our DFT code strained the relaxed crystal, in r²SCAN+D3."], "structure": {"cell": {"a": 2.788, "c": 4.494}, "sites": [["Cr", "2c", "1/3", "2/3", 0.25], ["H", "2a", 0, 0, 0]], "relaxed_in": "r²SCAN+D3", "starting_structure": "a calculated one from the Alexandria database"}, "values": {"bulk_modulus_in_GPa": 95, "shear_modulus_in_GPa": 100, "Young's_modulus_in_GPa": 222}, "notes_on_the_results": {"notes": ["Elastic constants in GPa (atoms relaxed under strains of about 2%, x along a and y in the plane of a and b, averaged over magnetic domains): C₁₁ = 227, C₁₂ = 11.4, C₁₃ = 42.0, C₃₃ = 214, C₄₄ = 118.", "A polycrystal, by Hill's mean: bulk modulus 95.3 GPa, shear modulus 100 GPa, Young's modulus 222 GPa, Poisson's ratio 0.11. The moduli are worked out from a single magnetic domain's constants, which have less symmetry than the printed average."]}, "run_times": {"this_calculation": ["Our DFT code, r²SCAN+D3 relaxation in a fixed cell for the elastic constants, 7 runs (8 atoms, 5,040 k-points, spin-polarised): from 35 s (2 steps) to 4.9 min (3 steps) on 16 vCPUs, summing to 14 min."]}}